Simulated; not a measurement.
{"formula": "BaNd2CoS5", "space_group": "I4/mcm", "property": "a calculation that gave no result", "of": {"calculation": "a calculation of field gradients", "settings": {"element": "Co", "spin_orbit": false}}, "method": {"name": "a calculation of field gradients, for the crystal as relaxed in r²SCAN", "program": "our DFT code"}, "notes": ["The remaining notes are on the crystal's structure and ground state.", "Nd is calculated as trivalent, with its 4f electrons held in the core, so their moment and levels are left out. Its PAW file is pslibrary's, regenerated with an added f projector that was set by agreement with VASP.", "r²SCAN can choose the wrong magnetic order, or give one to a crystal that really has none."], "caution": "The crystal's structure or ground state is in some doubt; see the notes after the results.", "structure": {"cell": {"a": 7.869, "c": 13.562}, "sites": [["Ba", "4a", 0, 0, 0.25], ["Nd", "8h", 0.163, 0.663, 0], ["Co", "4b", 0, 0.5, 0.25], ["S", "4c", 0, 0, 0], ["S", "16l", 0.1464, 0.6464, 0.3647]], "relaxed_in": "r²SCAN", "starting_structure": "a measured one from the Crystallography Open Database"}, "ground_state": {"method": "r²SCAN", "program": "our DFT code", "energy_above_hull_meV_per_atom": 5, "magnetic_order_without_4f_moments": "antiferromagnetic"}, "notes_on_the_results": {"notes": ["The electrons settled in another state when they were calculated again.", "The remaining notes are on the crystal's structure and ground state.", "Without a U, the gap in r²SCAN of a compound with moments on an open d shell can be several times too narrow."]}, "run_times": {"this_calculation": ["Our DFT code, r²SCAN single point with electric field gradients, 2 runs (18 atoms, 5×5×5 k-mesh, spin-polarised): 36 to 41 s each on 16 vCPUs (AMD EPYC)."]}}